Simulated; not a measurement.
{"formula": "Cu2HgMnS4", "space_group": "I-42m", "property": "orbital make-up of the electronic states", "method": {"name": "r²SCAN, with Löwdin's projections of the states", "program": "our DFT code", "known_error": "In our tests on 61 crystals, our DFT code and VASP agreed within 0.05 eV on a centre and 1 point on a share nine times in ten, but another choice of orbitals often changes a share by 10 to 60% of itself, and typically moves a centre by 0.1 eV, or by 0.3 for an early metal's d and 0.7 for a metal's p."}, "notes": ["Our DFT code projects the states on free atoms' orbitals, made orthogonal by Löwdin's method, and our own script averages over energy, so counts and shares are approximate.", "A shell's centre is the mean energy of the middle 80% of its filled states, over all its element's atoms, and its marks are the means around their 10% and 90% points. Its count includes its share of the bonds, so a formally empty shell has one too.", "Energies are from the Fermi level, and states are counted down to −12 eV, or −17 for Hg 5d and S 3p. A shell may have gaps between its marks, so its centre is a mean and needn't be a level. Weight in a distant band can pull a mark far out, and the centre too.", "Densities of states are of both spins, and are converged to about 5%, except beside narrow peaks and in dips. Those at the Fermi level are averaged over about 0.1 eV, so beside a steep edge they take in its tail.", "The rest of the states lies in shells that aren't named, such as most elements' outer s, or in no orbital, as between the atoms. Most metals' empty p shells aren't projected on, so their neighbours' counts and shares take in part of that weight.", "These states are calculated without spin–orbit coupling, which would split Hg 5d.", "The remaining notes are on the crystal's structure and ground state.", "Without a U, r²SCAN can turn an insulating sulfide or selenide with moments into a metal, as r²SCAN did GaV₄S₈ in our tests, though most such metals had no gap in HSE06 either.", "r²SCAN can give a metal moments that are too large, or that the real one lacks, and can choose the wrong order."], "structure": {"cell": {"a": 5.426, "c": 10.763}, "sites": [["Cu", "4d", 0, 0.5, 0.25], ["Hg", "2a", 0, 0, 0], ["Mn", "2b", 0, 0, 0.5], ["S", "8i", 0.2284, 0.2284, 0.3624]], "relaxed_in": "r²SCAN", "starting_structure": "a calculated one from the Alexandria database"}, "values": {"filled_shells": {"Cu 3d": {"electrons_per_atom": 9.6, "centre_eV": -2.32, "lower_mark_eV": -4.1, "upper_mark_eV": -0.8}, "Hg 5d": {"electrons_per_atom": 9.9, "centre_eV": -6.86, "lower_mark_eV": -7.1, "upper_mark_eV": -5.1}, "Mn 3d": {"electrons_per_atom": 5.3, "centre_eV": -2.91, "lower_mark_eV": -4.6, "upper_mark_eV": -0.9}, "S 3p": {"electrons_per_atom": 4.9, "centre_eV": -3.4, "lower_mark_eV": -5.7, "upper_mark_eV": -0.7}}, "states_at_the_fermi_level_per_eV_per_atom": 0.35, "mean_states_per_eV_per_atom_in_ranges_from_the_fermi_level": {"−1.5 to 0 eV": 0.88, "−0.3 to 0 eV": 0.4, "0 to 0.3 eV": 0.29, "0 to 1.5 eV": 0.17}, "shares_at_the_fermi_level_percent": {"S 3p": 52, "Cu 3d": 30, "Mn 3d": 11, "Hg 5d": 1, "the rest": 6}, "states_at_the_fermi_level_per_eV_per_atom_of_its_element": {"Cu 3d": 0.43, "Hg 5d": 0.029, "Mn 3d": 0.32, "S 3p": 0.36}}, "ground_state": {"method": "r²SCAN", "program": "our DFT code", "energy_above_hull_meV_per_atom": 33, "magnetic_order": "ferrimagnetic"}, "notes_on_the_results": {"notes": ["Within 1.5 eV of the Fermi level the density of states, per eV and atom and averaged over about 0.1 eV, is highest (1.11) at −0.45 eV. Within 1.5 eV of the Fermi level it is lowest (0.020) at +1.25 eV."]}, "run_times": {"this_property": ["Our DFT code, r²SCAN single point with density of states (8 atoms, 8×8×8 k-mesh, 14×14×14 k-mesh for the density of states, spin-polarised): 3.4 min on 16 vCPUs (Intel Xeon)."]}}